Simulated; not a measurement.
{"formula": "Cs3RbAu2P2", "space_group": "Pm", "property": "relaxed structure and formation energy", "method": {"name": "r²SCAN+rVV10", "program": "dft"}, "notes": ["A learned potential took the relaxation's first steps, and DFT finished it. No distortion of lower symmetry was looked for, except any that an order of spins or orbitals brings, so the crystal may be unstable against one.", "The values with spin–orbit coupling rest on a further run, with no atom moved. All the others leave it out.", "The hull is built from a list of measured and predicted phases of these elements, in the same method. Most of those were relaxed by a learned potential and then loosely by DFT, which in a few left the potential's cell as it was.", "In our tests the cohesive energies of 22 transition metals missed by 0.4 eV per atom on average, and a compound carries its elements' errors in proportion.", "A label such as Cs1 counts that element's sites, in the structure's order.", "The formation energy is relative to bcc Cs, bcc Rb, fcc Au and black P (measured enthalpies usually start from red P or else from white P, which lies higher).", "Our list of phases has no other structure of this formula, so none was compared."], "caution": "Some of these results are doubtful; see the notes after them.", "values": {"formation_energy_eV_per_atom": -0.577, "energy_above_hull_meV_per_atom": 5, "cohesive_energy_eV_per_atom": 2.81, "band_gap_eV": 0.87, "gap_is_direct": false, "least_direct_gap_eV": 1.01, "density_g_per_cm3": 5.92, "volume_Å3_per_atom": 32.95, "magnetic_order": "none", "formation_energy_with_spin_orbit_eV_per_atom": -0.576, "band_gap_with_spin_orbit_eV": 0.81, "least_direct_gap_with_spin_orbit_eV": 0.95, "dimensions_of_bonding": 3, "is_polar": true, "nearest_neighbours_Å": {"Au–P": 2.4, "Rb–P": 3.53, "Cs–P": 3.55, "Cs–Rb": 3.63}, "neighbours": {"Cs1": "4 P (1 at 3.60, 1 at 3.68 and 2 at 3.94 Å), 4 Au (2 at 3.65 and 2 at 3.92 Å), 3 Cs (1 at 3.69 and 2 at 3.93 Å) and 2 Rb at 3.95 Å", "Cs2": "4 P (1 at 3.55, 1 at 3.61 and 2 at 3.74 Å), 2 Au at 3.64 Å and 4 Cs (1 at 3.69, 2 at 3.95 and 1 at 4.06 Å)", "Cs3": "3 Rb (1 at 3.63, 1 at 4.07 and 1 at 4.29 Å), 4 Au (2 at 3.64 and 2 at 3.91 Å), 4 P (1 at 3.65, 1 at 3.70 and 2 at 3.89 Å) and 4 Cs (2 at 3.93 and 2 at 3.95 Å)", "Rb": "4 P (1 at 3.53, 1 at 3.67 and 2 at 3.73 Å), 4 Au (2 at 3.57 and 2 at 4.21 Å) and 7 Cs at 3.63 to 4.29 Å", "Au": "2 P at 2.40 Å (178° apart), 2 Au at 3.22 and 3.24 Å, 1 Rb at 3.57 Å and 5 Cs at 3.64 to 3.92 Å", "P1 and P2": "2 Au at 2.40 Å (84 to 85° apart), 6 Cs at 3.55 to 3.94 Å and 2 Rb at 3.53 to 3.73 Å"}, "lowest_mixture_of_other_formulas": [{"formula": "Cs2AuP", "space_group": "Cmcm", "share_of_atoms": 0.75, "formation_energy_eV_per_atom": -0.59, "structure_is_by_analogy": true}, {"formula": "Rb2AuP", "space_group": "Cmcm", "share_of_atoms": 0.25, "formation_energy_eV_per_atom": -0.556, "structure_is_by_analogy": true}], "energy_above_that_mixture_meV_per_atom": 5}, "structure": {"cell": {"a": 6.683, "b": 6.459, "c": 6.463, "beta": 109.11}, "sites": [["Cs", "1a", 0, 0, 0], ["Cs", "1a", 0.3375, 0, 0.6488], ["Cs", "1b", 0.6483, 0.5, 0.9298], ["Rb", "1b", 0.3167, 0.5, 0.2767], ["Au", "2c", 0.82, 0.2495, 0.4641], ["P", "1a", 0.5819, 0, 0.2368], ["P", "1b", 0.0652, 0.5, 0.6798]], "relaxed_in": "r²SCAN+rVV10", "before_relaxation": {"source": "a calculated one from the Open Quantum Materials Database", "space_group": "Pm", "cell": {"a": 6.645, "b": 6.849, "c": 6.652, "beta": 109.75}, "sites": [["Cs", "1a", 0, 0, 0], ["Cs", "1a", 0.3432, 0, 0.6537], ["Cs", "1b", 0.6378, 0.5, 0.9514], ["Rb", "1b", 0.2983, 0.5, 0.2979], ["Au", "2c", 0.8158, 0.2507, 0.4742], ["P", "1a", 0.593, 0, 0.25], ["P", "1b", 0.0474, 0.5, 0.6912]]}}, "notes_on_the_results": {"notes": ["The relaxed crystal is itself among the listed phases, one from OQMD.", "No moments survive from a start with parallel spins.", "The band gap is indirect, from Γ to the zone-boundary point k = (0.5, 0, 0). The least direct gap lies at Γ. Here k is in the reciprocal axes of the conventional cell.", "At its size, the gap in r²SCAN+rVV10 is typically 20 to 40% too narrow, by our tests, and can be under half the real one."], "on_the_method": {"known_error": "On compounds with a large volume per atom in our tests, it missed measured formation enthalpies by 0.06 eV per atom and volumes by 1.7% on average. Its competing phases and elements may have used any of our builds. Put on one zero, their energies agreed within 0.13 meV per atom in nine of ten, but about one magnetic run in fifty ended in another state."}}, "run_times": {"relaxation_and_ground_state": ["The learned potential PET-MAD, first guess at the structure, which DFT may not use (8 atoms): 13 s on 4 vCPUs (AMD EPYC).", "r²SCAN+rVV10 single point, 3 runs (8 atoms): from 10 s (36 k-points, spin-polarised) to 47 s (150 k-points) on 4 vCPUs, summing to 72 s.", "r²SCAN+rVV10 relaxation (8 atoms, 36 k-points, 5 steps): 36 s on 4 vCPUs (Intel Xeon).", "r²SCAN+rVV10 single point with band energies (8 atoms, 96 k-points, bands at 180 k-points): 15 s on 16 vCPUs (Intel Xeon).", "r²SCAN+rVV10 single point with band energies (8 atoms, 96 k-points, bands at 27 k-points): 28 s on 4 vCPUs (Intel Xeon).", "r²SCAN+rVV10+SOC single point with band energies (8 atoms, 48 k-points, bands at 12 k-points): 16 s on 16 vCPUs (Intel Xeon).", "Together these used 18 vCPU-minutes."]}}